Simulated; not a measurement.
{"formula": "ScZrIn", "space_group": "P6_3/mmc", "property": "surface energy and work function", "of": {"face": "(0 0 0 1)", "termination": "half a plane of Zr, with ScIn at 1.56 Å beneath it as cut"}, "method": {"name": "r²SCAN on a slab", "program": "dft", "known_error": "In our r²SCAN tests on four faces of Fe and Ni, work functions were 0.25 to 1.0 eV too low, and Fe's mean surface energy matched measurement; other magnets' are untested."}, "notes": ["The slab was started in the crystal's magnetic order, and no other was tried at the face.", "The surface stress is rough: in our test on one face of a metal, it went from 0.8 to 1.9 N/m with the mesh and the thickness.", "The moments are sizes, for each element's outermost atoms, however deep those lie. Each is within a sphere whose radius is about 0.4 of its atom's shortest bond, so a change in that bond at the face changes the value by that alone.", "The cut leaves half of one plane on each side, and a face that ends in a whole plane can have very different values.", "The cut breaks 13.7 Sc–Zr (3.27 to 3.30 Å), 13.7 Zr–In (3.27 to 3.30 Å), 9.1 Sc–In (3.11 Å) and 4.6 Zr–Zr (3.11 Å) bonds per nm², for the two new faces together.", "The slab is bare and stoichiometric. A learned potential (PET-OMat) chose its cut and starting positions, from which r²SCAN relaxed it. A reconstruction may have been missed, and no other thickness was tried.", "The remaining notes are on the crystal's structure and ground state.", "r²SCAN can give a metal moments that are too large, or that the real one lacks, and can choose the wrong order."], "caution": "Some of these results are doubtful; see the notes after them.", "structure": {"cell": {"a": 5.029, "c": 6.224}, "sites": [["Sc", "2c", "1/3", "2/3", 0.25], ["Zr", "2a", 0, 0, 0], ["In", "2d", "1/3", "2/3", 0.75]], "relaxed_in": "r²SCAN", "starting_structure": "a calculated one from the Alexandria database", "slab": {"atoms": 24, "thickness_A": 12.4, "surface_cell": {"a": 5.07, "b": 8.64, "gamma": 90.0}}}, "values": {"surface_energy_J_per_m2": 1.58, "work_function_eV": 3.23, "tensile_surface_stress_averaged_over_directions_N_per_m": 0.2, "outer_atoms_move_out_from_slab_middle_A": {"Zr": -0.32}, "moment_within_spheres_of_topmost_atoms_μB": {"Zr": 0.9}, "their_moment_within_spheres_in_the_crystal_μB": {"Zr": 0.73}}, "ground_state": {"method": "r²SCAN", "program": "dft", "energy_above_hull_meV_per_atom": 1, "magnetic_order": "antiferromagnetic"}, "notes_on_the_results": {"notes": ["Those differ slightly, which adds to the error of any difference between the runs, and can by itself fail a check.", "Another cut of this face gives 1.57 J/m², as the mean of its two sides.", "The remaining notes are on the crystal's structure and ground state.", "A non-collinear magnetic order, of which none was calculated, is likely to be lower.", "In its magnetic order, a distortion strains the crystal by up to 0.8%, which is averaged out in the structure that is given."]}, "run_times": {"this_property": ["The learned potential PET-OMat, first guess at the structure, which DFT may not use (12 atoms): 9 s on 4 vCPUs (AMD EPYC).", "The learned potential PET-OMat, screening and relaxations of candidate slabs, 3 runs (at most 96 atoms): from 38 s (1 face) to 3.8 min (13 faces) on 16 vCPUs, summing to 5.1 min.", "r²SCAN relaxation in a fixed cell, with its SCF unconverged (36 atoms, 30 k-points, spin-polarised, cell with vacuum): 40 min on 16 vCPUs (Intel Xeon).", "r²SCAN relaxation in a fixed cell (36 atoms, 30 k-points, spin-polarised, cell with vacuum, 4 steps): 60 min on 32 vCPUs (Intel Xeon).", "r²SCAN single point, 8 runs (spin-polarised): from 59 s (12 atoms, 792 k-points) to 7.1 min (36 atoms, 63 k-points, cell with vacuum) on 16 vCPUs (Intel Xeon), summing to 21 min.", "r²SCAN relaxation in a fixed cell, 4 runs (spin-polarised, cell with vacuum, 5 steps): from 2.7 min (24 atoms, 40 k-points) to 8.3 min (48 atoms, 24 k-points) on 16 vCPUs (Intel Xeon), summing to 20 min.", "r²SCAN single point, with its SCF unconverged (48 atoms, 54 k-points, spin-polarised, cell with vacuum): 74 min on 16 vCPUs (Intel Xeon).", "r²SCAN single point (48 atoms, 54 k-points, spin-polarised, cell with vacuum): 94 min on 32 vCPUs (Intel Xeon).", "Together these used 125 vCPU-hours.", "These runs were for 5 cuts of its faces together."]}}